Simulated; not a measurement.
{"formula": "Ag2HgSnTeSe3", "space_group": "Cm", "property": "electric field gradients and quadrupole couplings", "method": {"name": "r²SCAN+rVV10", "program": "dft", "known_error": "These runs use's own PAW data, which differ from the ground state's."}, "notes": ["The gradients are for atoms at rest. Vzz is the tensor's principal value of largest size. A coupling is the size of eQVzz/h, for the isotope's tabulated quadrupole moment Q (Stone, IAEA, INDC(NDS)-0833, 2021). A site's number counts its element's sites in the structure's order.", "Spin–orbit coupling is left out, which can move the gradients at and beside Hg, Sn and Te. In our tests it moved some heavy elements' by next to nothing, and Bi's in Bi₂Se₃ by over half.", "We haven't compared a gradient at Hg with measurement, so the known error doesn't cover it.", "The remaining notes are on the crystal's structure and ground state.", "r²SCAN+rVV10 puts Cu's and Ag's filled d levels too high, so such a compound's gap is typically 0.6 to 1.1 eV too narrow, and can close."], "caution": "Some of these results are doubtful; see the notes after them.", "structure": {"cell": {"a": 8.707, "b": 8.533, "c": 7.53, "beta": 124.41}, "sites": [["Ag", "4b", 0, 0.227, 0], ["Hg", "2a", 0.4579, 0, 0.4823], ["Sn", "2a", 0.9615, 0, 0.4821], ["Te", "2a", 0.3464, 0, 0.762], ["Se", "2a", 0.8397, 0, 0.7202], ["Se", "4b", 0.3601, 0.2593, 0.2341]], "relaxed_in": "r²SCAN+rVV10", "starting_structure": "a calculated one from the Open Quantum Materials Database"}, "values": {"sites": {"Ag": {"Vzz_1e21_V_per_m2": -4.44, "asymmetry": 0.55}, "Hg": {"Vzz_1e21_V_per_m2": 12.5, "asymmetry": 0.55, "Vzz_axis": "at 64° to its shortest bond (to Se)", "isotope": "201Hg", "quadrupole_coupling_size_MHz": 117, "highest_NQR_line_MHz": 61.5}, "Sn": {"Vzz_1e21_V_per_m2": -1.4, "asymmetry": 0.29}, "Te": {"Vzz_1e21_V_per_m2": -40.6, "asymmetry": 0.84}, "Se1": {"Vzz_1e21_V_per_m2": 26.0, "asymmetry": 0.77}, "Se2": {"Vzz_1e21_V_per_m2": 23.7, "asymmetry": 0.63}}}, "ground_state": {"method": "r²SCAN+rVV10", "program": "dft", "energy_above_hull_meV_per_atom": 33, "magnetic_order": "none"}, "notes_on_the_results": {"notes": ["At Ag, Sn, Te, Se1 and Se2, a coarser mesh of k-points may change the gradient by up to a quarter, or by 0.04 × 10²¹ V/m² where it is small.", "Where the asymmetry is near 1, Vzz's sign and axis say little."]}, "run_times": {"this_property": ["r²SCAN+rVV10 single point with electric field gradients (8 atoms, 1,800 k-points): 82 s on 16 vCPUs (Intel Xeon).", "r²SCAN+rVV10 single point with electric field gradients on a coarser k-mesh as a check (8 atoms, 864 k-points): 3.1 min on 4 vCPUs (Intel Xeon).", "Together these used 34 vCPU-minutes."]}}